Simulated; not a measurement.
{"formula": "LiGa2SbO6", "space_group": "C2/c", "property": "effective masses", "method": {"name": "r²SCAN without spin–orbit coupling or phonons, as the bare bands' conductivity masses, averaged over each edge's carriers at 300 K", "program": "The DFT code and BoltzTraP2 26.3.1", "known_error": "We have no test on bands as narrow as its holes', whose masses depend strongly on the functional, and whose real carriers often hop as small polarons, while in our tests the electrons' masses of 12 semiconductors were 8% off HSE06's."}, "notes": ["A carrier's mass is the harmonic mean over directions.", "The distance to the next band is the least at one k-point, among the states within 0.1 eV of the edge.", "Coordinates of k are in the reciprocal axes of the conventional cell.", "The remaining notes are on the crystal's structure and ground state.", "The gap in r²SCAN is typically 20 to 30% too narrow, by our tests."], "structure": {"cell": {"a": 9.571, "b": 8.987, "c": 5.2, "beta": 98.3}, "sites": [["Li", "4e", 0, 0.0854, 0.25], ["Ga", "8f", 0.1911, 0.4028, 0.2968], ["Sb", "4e", 0, 0.7405, 0.25], ["O", "8f", 0.109, 0.2549, 0.094], ["O", "8f", 0.1175, 0.1022, 0.627], ["O", "8f", 0.129, 0.4192, 0.6246]], "relaxed_in": "r²SCAN", "starting_structure": "a calculated one from the Alexandria database"}, "values": {"electron_mass_mₑ": 0.34, "electron_masses_by_direction_mₑ": {"at 8° from [10−1]": 0.31, "at 25° from [101]": 0.35, "along b": 0.38}, "electron_density_of_states_mass_mₑ": 0.34, "effective_density_of_conduction_states_at_300_K_per_cm3": 4.9e+18, "conduction_bottom_at": "Γ", "distance_to_the_next_conduction_band_eV": 2.53, "hole_mass_mₑ": 3.0, "hole_masses_by_direction_mₑ": {"at 2° from [10−1]": 1.1, "at 25° from the normal to the ab plane": 27, "along b": 34}, "hole_density_of_states_mass_mₑ": 9.4, "effective_density_of_valence_states_at_300_K_per_cm3": 7.2e+20, "valence_top_at": "near k = (0.81, 0, −0.22)", "distance_to_the_next_valence_band_eV": 0.19}, "ground_state": {"method": "r²SCAN", "program": "dft", "energy_above_hull_meV_per_atom": 40, "magnetic_order": "none"}, "run_times": {"this_property": ["r²SCAN single point with band energies, 5 runs (20 atoms, 48 k-points): from 10 s to 20 s (both of those: bands at 320 k-points) on 16 vCPUs (Intel Xeon), summing to 68 s.", "r²SCAN single point with band energies (20 atoms, 48 k-points, bands at 1 k-point): 15 s on 4 vCPUs (Intel Xeon).", "BoltzTraP2, band interpolation and Boltzmann transport (20 atoms, 4 bands, 605 irreducible k-points): 11 s on 4 vCPUs (Intel Xeon).", "Together these used 20 vCPU-minutes."]}}